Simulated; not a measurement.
{"series": "Responses to fields and strains: Fluorite oxides with 2 Y on cation sites and 1 anion vacancy, in a cell of 32 formula units, as a (111) film at 0% strain", "what_changes": "the host", "about": "These values are gathered from the members' own records, and the series may have further members that aren't given here. A pair of members is compared in the methods that have both. The methods disagree on it if two put it in opposite orders, each by more than any stated margin, and it's otherwise too close to tell if one is within that margin. Signs are counted likewise. A percentage is null where the mean size is within the margin. Agreement between methods doesn't show that they're right.", "quantities": [{"quantity": "the polar phase's static permittivity normal to the film", "methods_and_checks": ["DFT, for one domain at 0 K, from structures that the learned potential PET-MAD proposed. Each functional has its own relaxations. Against measurements, the static permittivity of stress-free cells in r²SCAN+rVV10 had errors of −31 to +145% (8 values) in HfO2 and its alloys and −11 to +27% (6 values) in ZrO2 and its alloys."], "members": [{"member": "Hf0.5Zr0.5O2", "r²SCAN+rVV10": 22.6, "r²SCAN": 23.3, "PBEsol": 23.9, "LDA": 22.6}, {"member": "HfO2", "r²SCAN+rVV10": 20.8, "r²SCAN": 21.5, "PBEsol": 22.1, "LDA": 21.0}, {"member": "ZrO2", "r²SCAN+rVV10": 25.1, "r²SCAN": 25.8, "PBEsol": 26.4, "LDA": 25.0}], "agreement": {"margin": 0.2, "all methods": {"on_each_member's_sign": {"agree": 3, "disagree": 0}, "on_each_pair's_order": {"agree": 3, "disagree": 0}}, "r²SCAN against r²SCAN+rVV10": {"on_each_member's_sign": {"agree": 3, "disagree": 0}, "on_each_pair's_order": {"agree": 3, "disagree": 0}, "mean_difference": 0.7, "mean_absolute_difference_as_percent_of_the_mean_size": 3.1, "mean_absolute_difference_in_changes_between_members_as_percent_of_their_mean_size": 0.0}, "PBEsol against r²SCAN+rVV10": {"on_each_member's_sign": {"agree": 3, "disagree": 0}, "on_each_pair's_order": {"agree": 3, "disagree": 0}, "mean_difference": 1.3, "mean_absolute_difference_as_percent_of_the_mean_size": 5.7, "mean_absolute_difference_in_changes_between_members_as_percent_of_their_mean_size": 0.0}, "LDA against r²SCAN+rVV10": {"on_each_member's_sign": {"agree": 3, "disagree": 0}, "on_each_pair's_order": {"agree": 3, "disagree": 0}, "mean_difference": 0.0333, "mean_absolute_difference_as_percent_of_the_mean_size": 0.4, "mean_absolute_difference_in_changes_between_members_as_percent_of_their_mean_size": 7.0}}}, {"quantity": "the polar phase's e33, in C/m²", "methods_and_checks": ["DFT, for one domain at 0 K, from structures that the learned potential PET-MAD proposed. Each functional has its own relaxations. Signs are for an axis along the polarisation, as counted from the fluorite structure. This quantity wasn't checked against measurements in HfO2 or ZrO2."], "members": [{"member": "Hf0.5Zr0.5O2", "r²SCAN+rVV10": -1.35, "r²SCAN": -1.18, "PBEsol": -1.25, "LDA": -1.44}, {"member": "HfO2", "r²SCAN+rVV10": -1.28, "r²SCAN": -1.15, "PBEsol": -1.2, "LDA": -1.34}, {"member": "ZrO2", "r²SCAN+rVV10": -1.44, "r²SCAN": -1.23, "PBEsol": -1.32, "LDA": -1.55}], "agreement": {"margin": 0.015, "all methods": {"on_each_member's_sign": {"agree": 3, "disagree": 0}, "on_each_pair's_order": {"agree": 3, "disagree": 0}}, "r²SCAN against r²SCAN+rVV10": {"on_each_member's_sign": {"agree": 3, "disagree": 0}, "on_each_pair's_order": {"agree": 3, "disagree": 0}, "mean_difference": 0.17, "mean_absolute_difference_as_percent_of_the_mean_size": 12.5, "mean_absolute_difference_in_changes_between_members_as_percent_of_their_mean_size": 50.0}, "PBEsol against r²SCAN+rVV10": {"on_each_member's_sign": {"agree": 3, "disagree": 0}, "on_each_pair's_order": {"agree": 3, "disagree": 0}, "mean_difference": 0.1, "mean_absolute_difference_as_percent_of_the_mean_size": 7.4, "mean_absolute_difference_in_changes_between_members_as_percent_of_their_mean_size": 25.0}, "LDA against r²SCAN+rVV10": {"on_each_member's_sign": {"agree": 3, "disagree": 0}, "on_each_pair's_order": {"agree": 3, "disagree": 0}, "mean_difference": -0.0867, "mean_absolute_difference_as_percent_of_the_mean_size": 6.4, "mean_absolute_difference_in_changes_between_members_as_percent_of_their_mean_size": 31.3}}}, {"quantity": "the polar phase's d33 with its plane clamped, in pm/V", "methods_and_checks": ["DFT, for one domain at 0 K, from structures that the learned potential PET-MAD proposed. Each functional has its own relaxations. Signs are for an axis along the polarisation, as counted from the fluorite structure. This quantity wasn't checked against measurements in HfO2 or ZrO2."], "members": [{"member": "Hf0.5Zr0.5O2", "r²SCAN+rVV10": -1.98, "r²SCAN": -2.07, "PBEsol": -1.79, "LDA": -1.5}, {"member": "HfO2", "r²SCAN+rVV10": -1.76, "r²SCAN": -1.91, "PBEsol": -1.65, "LDA": -1.35}, {"member": "ZrO2", "r²SCAN+rVV10": -1.83, "r²SCAN": -1.89, "PBEsol": -1.57, "LDA": -1.18}], "agreement": {"margin": 0.05, "all methods": {"on_each_member's_sign": {"agree": 3, "disagree": 0}, "on_each_pair's_order": {"agree": 2, "disagree": 1}}, "r²SCAN against r²SCAN+rVV10": {"on_each_member's_sign": {"agree": 3, "disagree": 0}, "on_each_pair's_order": {"agree": 2, "disagree": 0, "too_close_to_tell": 1}, "mean_difference": -0.1, "mean_absolute_difference_as_percent_of_the_mean_size": 5.4, "mean_absolute_difference_in_changes_between_members_as_percent_of_their_mean_size": 40.9}, "PBEsol against r²SCAN+rVV10": {"on_each_member's_sign": {"agree": 3, "disagree": 0}, "on_each_pair's_order": {"agree": 2, "disagree": 1}, "mean_difference": 0.187, "mean_absolute_difference_as_percent_of_the_mean_size": 10.1, "mean_absolute_difference_in_changes_between_members_as_percent_of_their_mean_size": 68.2}, "LDA against r²SCAN+rVV10": {"on_each_member's_sign": {"agree": 3, "disagree": 0}, "on_each_pair's_order": {"agree": 2, "disagree": 1}, "mean_difference": 0.513, "mean_absolute_difference_as_percent_of_the_mean_size": 27.6, "mean_absolute_difference_in_changes_between_members_as_percent_of_their_mean_size": 109.1}}}, {"quantity": "the tetragonal phase's static permittivity normal to the film, with its fourfold axis at about 55° to the film's normal", "methods_and_checks": ["DFT, for one domain at 0 K, from structures that the learned potential PET-MAD proposed. Each functional has its own relaxations. Against measurements, the static permittivity of stress-free cells in r²SCAN+rVV10 had errors of −31 to +145% (8 values) in HfO2 and its alloys and −11 to +27% (6 values) in ZrO2 and its alloys."], "members": [{"member": "Hf0.5Zr0.5O2", "r²SCAN+rVV10": 44.9, "r²SCAN": 42.5, "PBEsol": 43.1, "LDA": 37.2}, {"member": "HfO2", "note": "In r²SCAN+rVV10, r²SCAN and PBEsol the tetragonal cell has distorted with the cell's own period, and only 53 to 72% of the Hf and Zr that could have eight bonds keep them. That can halve its permittivity.", "r²SCAN+rVV10": 38.4, "r²SCAN": 41.2, "PBEsol": 40.7, "LDA": 32.6}, {"member": "ZrO2", "r²SCAN+rVV10": 39.6, "r²SCAN": 43.2, "PBEsol": 41.2, "LDA": 34.5}], "agreement": {"margin": 0.4, "all methods": {"on_each_member's_sign": {"agree": 3, "disagree": 0}, "on_each_pair's_order": {"agree": 2, "disagree": 1}}, "r²SCAN against r²SCAN+rVV10": {"on_each_member's_sign": {"agree": 3, "disagree": 0}, "on_each_pair's_order": {"agree": 2, "disagree": 1}, "mean_difference": 1.33, "mean_absolute_difference_as_percent_of_the_mean_size": 7.2, "mean_absolute_difference_in_changes_between_members_as_percent_of_their_mean_size": 92.3}, "PBEsol against r²SCAN+rVV10": {"on_each_member's_sign": {"agree": 3, "disagree": 0}, "on_each_pair's_order": {"agree": 3, "disagree": 0}, "mean_difference": 0.7, "mean_absolute_difference_as_percent_of_the_mean_size": 4.6, "mean_absolute_difference_in_changes_between_members_as_percent_of_their_mean_size": 63.1}, "LDA against r²SCAN+rVV10": {"on_each_member's_sign": {"agree": 3, "disagree": 0}, "on_each_pair's_order": {"agree": 3, "disagree": 0}, "mean_difference": -6.2, "mean_absolute_difference_as_percent_of_the_mean_size": 15.1, "mean_absolute_difference_in_changes_between_members_as_percent_of_their_mean_size": 40.0}}}]}